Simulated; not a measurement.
{"material": "amorphous Si₈₀Mg₁₅B₅ oxynitride with 18% N", "family": "silicate glasses and oxynitrides", "design": {"base": "Si", "second": "B", "second_percent": 5, "third": "Mg", "third_percent": 15, "fourth": null, "fourth_percent": 0, "nitrogen": 18}, "nominal_atomic_percent": {"B": 1.87, "Mg": 5.61, "N": 11.27, "O": 51.34, "Si": 29.91}, "method": "The learned potential PET-MAD-S 1.6 cooled 6 melts of about 101 atoms (starting temperature 4200 to 4500 K) at 120 K/ps, with its pressure corrected to DFT's, to 45% of their starting temperature, and then to 300 K in a few ps. r²SCAN+rVV10 then relaxed each glass's atoms and volume at 0 K. Springs kept the hot anions from pairing. So fast a quench leaves more disorder than a real glass has, and the composition may really crystallise or unmix. VASP then calculated the cells in r²SCAN+rVV10 at one k-point, without spin. A cell counts as relaxed if no force is over 0.15 eV/Å. A learned potential proposes how the ions follow a strain or a field, and directions in which it slides are pinned. That can leave one cell's modulus a fifth too high. The moduli are Voigt's averages, an upper bound. Neighbours are counted within 1.32 times the cation's usual distance to its three nearest anions, and their means are over the cations. The mean bond length averages each kind of bond's median. The formation energy is from the elements' crystals and molecules, whose runs had their own cutoff and k-meshes, with no correction. The electrons' responses are plain r²SCAN's. The spectrum is of independent electrons on a finer mesh, with the empty bands raised by HSE06's shift. Tauc's line is fitted where α is 30,000 to 200,000 per cm, and no gap is given where it ends well below the cells' lowest transitions. The index is at 633 nm, from ε∞ in a finite field, with that spectrum's dispersion.", "check_against_measurements": {"summary": "Against measurements on dense films and bulk glasses of oxides and oxynitrides, this method's mean error, and its root-mean-square error in a change, were: density 1% low and 5% (45 cases); Young's modulus 18% low and 21% (29 cases); index 1% high and 3% (34 cases); dielectric constant κ 3% low and 37% (76 cases); Tauc gap 13% low and 23% (31 cases, and 1 with no value). Over amorphous materials of all sorts, they were 1% high and 2% for 50 bond lengths, and 1% high and 13% for 53 coordination numbers. No formation energy or thermal conductivity was compared.", "properties": {"density": {"bar": "met", "least_change_taken_as_resolved": "12%"}, "Young's modulus": {"bar": "missed, with an error in a change of 21% (23% among films), against a bar of 11% and 64% for predicting no change", "least_change_taken_as_resolved": "26%"}, "refractive index": {"bar": "missed, with an error in a change of 4.1% among films, against a bar of 3.5% and 19% for predicting no change", "least_change_taken_as_resolved": "7%"}, "dielectric constant κ": {"bar": "missed, with an error in a change of 37% (45% among films), against a bar of 15% and 90% for predicting no change", "least_change_taken_as_resolved": "45%"}, "Tauc gap": {"bar": "missed, with an error in a change of 23%, against a bar of 9% and 39% for predicting no change", "least_change_taken_as_resolved": "26%"}, "mean bond length": {"bar": "missed, with an error in a change of 2.7% among films, against a bar of 2% and 22% for predicting no change", "least_change_taken_as_resolved": "4%"}, "mean coordination number": {"bar": "missed, with an error in a change of 13% (15% among films), against a bar of 10% and 69% for predicting no change", "least_change_taken_as_resolved": "17%"}}}, "density_g_per_cm3": {"mean": 2.571, "standard_error": 0.018, "cells": 6}, "youngs_modulus_gpa": {"mean": 104.381, "standard_error": 3.912, "cells": 6}, "refractive_index": {"mean": 1.612, "standard_error": 0.007, "cells": 4}, "static_dielectric_constant": {"mean": 5.641, "standard_error": 0.085, "cells": 4}, "tauc_gap_ev": {"mean": 5.606, "standard_error": 0.531, "cells": 4}, "mean_coordination": {"mean": 4.07, "standard_error": 0.028, "cells": 6}, "mean_bond_length_angstrom": {"mean": 1.711, "standard_error": 0.005, "cells": 6}, "formation_energy_ev_per_atom": {"mean": -2.545, "standard_error": 0.008, "cells": 6}, "reuss_lower_bound_on_youngs_modulus_gpa": 96.598, "neighbours": {"B": {"N": {"number": 1.273, "median_distance_angstrom": 1.475}, "O": {"number": 1.909, "median_distance_angstrom": 1.413}}, "Mg": {"N": {"number": 1.0, "median_distance_angstrom": 2.131}, "O": {"number": 3.618, "median_distance_angstrom": 2.054}}, "N": {"B": {"number": 0.203, "median_distance_angstrom": 1.475}, "Mg": {"number": 0.493, "median_distance_angstrom": 2.131}, "Si": {"number": 2.42, "median_distance_angstrom": 1.716}}, "O": {"B": {"number": 0.068, "median_distance_angstrom": 1.413}, "Mg": {"number": 0.395, "median_distance_angstrom": 2.054}, "Si": {"number": 1.817, "median_distance_angstrom": 1.627}}, "Si": {"N": {"number": 0.918, "median_distance_angstrom": 1.716}, "O": {"number": 3.104, "median_distance_angstrom": 1.627}}}, "spectrum": {"note": "Near and below the gap it includes the defect states that so fast a quench leaves.", "photon_energy_ev": [4.6, 5.1, 5.6, 6.1, 6.6, 7.1, 7.6, 8.1, 8.6], "epsilon_2": [0.001, 0.003, 0.02, 0.058, 0.172, 0.264, 0.436, 0.684, 1.012]}, "notes_on_the_results": {"remarks": ["HSE06's highest filled and lowest empty levels at Γ, which may be a defect's, lie 4.42, 5.31, 5.25, 4.92 eV apart in the cells. It puts the six levels on each side of the gap 1.03 eV further apart, on average, than r²SCAN does.", "Tauc's line is fitted to the cells' mean r²SCAN spectrum of independent electrons, raised by that much, where α is 30,000 to 200,000 cm⁻¹. α first reaches 10,000 cm⁻¹ at 6.10 eV and 100,000 cm⁻¹ at 7.70 eV.", "The cells' own indices are 1.632, 1.603, 1.603, 1.611, and those cells' mean density is 2.578 g/cm³."]}, "run_times": ["melt and quench on the learned potential PET-MAD-S 1.6 (with VASP's single points, to correct its pressure), 6 runs (99 to 104 atoms): 6,287 to 7,248 s each on 4 vCPUs (AMD EPYC).", "r²SCAN+rVV10 relaxation in VASP, 6 runs (99 to 104 atoms): 215 to 470 s each on 16 vCPUs (AMD EPYC, Intel Xeon).", "r²SCAN response to a field in VASP, 4 runs (99 to 104 atoms): 631 to 1,389 s each on 16 vCPUs (AMD EPYC, Intel Xeon).", "r²SCAN+rVV10 force constants in VASP, 4 runs (99 to 104 atoms): 561 to 647 s each on 16 vCPUs (AMD EPYC, Intel Xeon).", "r²SCAN+rVV10 elastic constants in VASP, 6 runs (99 to 104 atoms): 781 to 993 s each on 16 vCPUs (AMD EPYC).", "HSE06 levels in VASP, 4 runs (99 to 104 atoms): 117 to 209 s each on 16 vCPUs (AMD EPYC, Intel Xeon).", "r²SCAN optical spectrum in VASP, 4 runs (99 to 104 atoms): 510 to 813 s each on 16 vCPUs (AMD EPYC, Intel Xeon).", "r²SCAN response to a field in VASP (again, by damped steps, as the Born charges had missed their sum rule) (99 atoms): 3,323 s on 16 vCPUs (AMD EPYC)."]}